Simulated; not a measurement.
{"formula": "BaAg2GeSeS3", "space_group": "Cm", "property": "Seebeck coefficient against doping and temperature", "of": {"carriers": "electrons"}, "method": {"name": "Boltzmann equation at a constant relaxation time, on r²SCAN's bands with spin–orbit coupling and without rVV10", "program": "The DFT code and BoltzTraP2 26.3.1", "known_error": "In our tests on 18 doped crystals with gaps under 1 eV in r²SCAN, it missed 76 measured coefficients by 24 μV/K in the median, and nine in ten by under 100."}, "notes": ["BoltzTraP2 interpolated the bands from 214 k-points that symmetry leaves distinct, and misses further points near the edges by about 1 meV.", "Each mass is that of one parabolic band with as many electrons and the same conductivity or Seebeck coefficient. Those are of the electrons alone, and count the undoped crystal's own among them.", "The values without an axis are for grains of all orientations side by side. In so low a symmetry the axes are the conductivity's principal ones, which are found anew at each doping and temperature.", "While one sign of carrier conducts, the coefficient depends on how the relaxation time changes with energy, and not on its length. The second set of values has scattering in proportion to the density of states, which in doped crystals missed measurements by more, nearly always falling short, and sometimes had the wrong sign.", "Doping only moves the Fermi level in the static crystal's bands, which is crude at 10²¹ per cm³. Phonon drag and polarons are left out, and whether the crystal can be so doped or so heated isn't calculated.", "The remaining notes are on the crystal's structure and ground state.", "r²SCAN+rVV10 puts Cu's and Ag's filled d levels too high, so such a compound's gap is typically 0.6 to 1.1 eV too narrow, and can close."], "caution": "Some of these results are doubtful; see the notes after them.", "values": {"net_doping_per_cm3": [1e+18, 1e+19, 1e+20, 1e+21], "seebeck_coefficient_microvolt_per_K": {"300 K": [-302, -127, -35, null], "600 K": [-394, -205, -74, null], "900 K": [-444, -262, -113, null]}, "seebeck_coefficient_with_scattering_by_density_of_states_microvolt_per_K": {"300 K": [-251, -89, -12, null], "600 K": [-339, -154, -20, null], "900 K": [-386, -198, -38, null]}, "seebeck_coefficient_by_axis_microvolt_per_K": {"best conducting": {"300 K": [-302, -128, -35, null], "600 K": [-395, -206, -74, null], "900 K": [-444, -262, -113, null]}, "second": {"300 K": [-302, -128, -35, null], "600 K": [-394, -206, -73, null], "900 K": [-444, -261, -110, null]}, "third": {"300 K": [-301, -126, -34, null], "600 K": [-392, -203, -75, null], "900 K": [-444, -262, -120, null]}}, "conductivity_over_relaxation_time_1e18_per_ohm_m_s": {"300 K": [0.12, 1.2, 9.9, null], "600 K": [0.12, 1.1, 9.6, null], "900 K": [0.11, 1.1, 8.9, null]}, "conductivity_over_relaxation_time_by_axis_1e18_per_ohm_m_s": {"best conducting": {"300 K": [0.14, 1.4, 12, null], "600 K": [0.14, 1.3, 11, null], "900 K": [0.13, 1.2, 11, null]}, "second": {"300 K": [0.14, 1.4, 11, null], "600 K": [0.13, 1.3, 11, null], "900 K": [0.13, 1.2, 10, null]}, "third": {"300 K": [0.086, 0.83, 6.5, null], "600 K": [0.08, 0.78, 6.3, null], "900 K": [0.075, 0.72, 6.0, null]}}, "undoped_seebeck_coefficient_microvolt_per_K": {"600 K": -320, "900 K": -228}, "undoped_seebeck_coefficient_with_scattering_by_density_of_states_microvolt_per_K": {"600 K": -637, "900 K": -445}, "undoped_seebeck_coefficient_by_axis_microvolt_per_K": {"best conducting": {"600 K": -301, "900 K": -214}, "second": {"600 K": -314, "900 K": -225}, "third": {"600 K": -368, "900 K": -260}}, "undoped_conductivity_over_relaxation_time_1e18_per_ohm_m_s": {"600 K": 0.00068, "900 K": 0.019}, "undoped_conductivity_over_relaxation_time_by_axis_1e18_per_ohm_m_s": {"best conducting": {"600 K": 0.00081, "900 K": 0.023}, "second": {"600 K": 0.00078, "900 K": 0.022}, "third": {"600 K": 0.00045, "900 K": 0.013}}, "undoped_carriers_of_each_sign_per_cm3": {"600 K": 4100000000000000.0, "900 K": 1.3e+17}, "fermi_level_above_the_conduction_band_bottom_eV": {"300 K": [-0.02, 0.07, 0.31, null], "600 K": [-0.1, 0.03, 0.29, null], "900 K": [-0.21, -0.02, 0.26, null]}, "conductivity_mass_in_electron_masses": {"300 K": [0.23, 0.23, 0.29, null], "600 K": [0.24, 0.25, 0.3, null], "900 K": [0.26, 0.27, 0.32, null]}, "seebeck_mass_in_electron_masses": {"300 K": [0.22, 0.23, 0.25, null], "600 K": [0.23, 0.23, 0.27, null], "900 K": [0.25, 0.25, 0.3, null]}, "highest_power_factor_over_relaxation_time_1e10_W_per_m_K2_s": {"300 K": 2.0, "600 K": 6.9, "900 K": 14}, "doping_at_that_power_factor_per_cm3": {"300 K": 3e+20, "600 K": 3e+20, "900 K": 4e+20}, "seebeck_coefficient_at_that_power_factor_microvolt_per_K": {"300 K": -30, "600 K": -55, "900 K": -76}, "with_a_coefficient_of_at_least_100_microvolt_per_K": {"highest_power_factor_over_relaxation_time_1e10_W_per_m_K2_s": {"300 K": 2.0, "600 K": 5.5, "900 K": 12}, "doping_at_that_power_factor_per_cm3": {"300 K": 9e+18, "600 K": 3e+19, "900 K": 1e+20}, "seebeck_coefficient_at_that_power_factor_microvolt_per_K": {"300 K": -132, "600 K": -131, "900 K": -101}}, "gap_of_these_bands_eV": 0.85}, "structure": {"cell": {"a": 8.077, "b": 9.672, "c": 6.331, "beta": 129.19}, "sites": [["Ag", "4b", 0, 0.2428, 0], ["Ba", "2a", 0.5018, 0, 0.487], ["Ge", "2a", 0.0178, 0, 0.51], ["Se", "2a", 0.6597, 0, 0.1103], ["S", "2a", 0.0416, 0, 0.8787], ["S", "4b", 0.1689, 0.1897, 0.5043]], "relaxed_in": "r²SCAN+rVV10", "starting_structure": "a calculated one from the Open Quantum Materials Database"}, "ground_state": {"method": "r²SCAN+rVV10", "program": "dft", "energy_above_hull_meV_per_atom": 5, "magnetic_order": "none"}, "notes_on_the_results": {"notes": ["The undoped crystal's own electrons and holes change the coefficient by 10 μV/K or more up to 10¹⁸ per cm³ at 900 K, and the second set's often at heavier doping and lower temperature too. Those values hang on the gap, and on giving electrons and holes the same relaxation time. r²SCAN usually makes a gap too narrow. HSE06 gives these bands a gap of 1.44 eV.", "The bands have a gap of 0.85 eV, against a gap of 0.86 eV without spin–orbit coupling.", "Within 0.3 eV of their bottom, the conduction bands have minima at Γ (one valley).", "The undoped values hang on the gap, and the coefficient above all on the assumption that electrons and holes have the same relaxation time. At 600 K they hold only for a perfect crystal, since a real one's defects can outnumber so few carriers. At 300 K the gap is too wide for the sums to give them.", "A null Seebeck coefficient at one doping is where the Fermi level would lie over 0.5 eV beyond the gap, which wasn't calculated.", "The highest power factor is sought among the dopings of 10¹⁷ to 10²¹ per cm³ that give the coefficient the carriers' own sign, and leave the Fermi level within 0.5 eV of the gap. At 300, 600 and 900 K it is still rising at one of those limits. At 300, 600 and 900 K its coefficient is under 100 μV/K in size, so the carriers' own conduction of heat would leave a poor thermoelectric."]}, "run_times": {"this_property": ["r²SCAN single point, 2 runs (8 atoms): 12 s (60 k-points) and 22 s (192 k-points) on 4 vCPUs (AMD EPYC).", "r²SCAN single point with band energies (8 atoms, 5×5×5 k-mesh, bands at 203 k-points): 17 s on 16 vCPUs (AMD EPYC).", "r²SCAN single point with band energies (8 atoms, 5×5×5 k-mesh, bands at 32 k-points): 20 s on 4 vCPUs (AMD EPYC).", "r²SCAN+SOC single point with band energies, 4 runs (8 atoms, 90 k-points): from 10 s (bands at 5 k-points) to 49 s (bands at 96 k-points) on 16 vCPUs, summing to 2.1 min.", "BoltzTraP2, band interpolation and Boltzmann transport (8 atoms, 6 bands, 214 irreducible k-points): 13 s on 4 vCPUs (Intel Xeon).", "BoltzTraP2, band interpolation and search for valleys (8 atoms, 6 bands, 214 irreducible k-points): 11 s on 4 vCPUs (Intel Xeon).", "Together these used 44 vCPU-minutes."]}}